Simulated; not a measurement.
{"formula": "CrNi4Ru", "space_group": "C2/m", "property": "Bader charges", "method": {"name": "r²SCAN, with Bader's analysis of the density", "program": "our DFT code", "known_error": "In our tests on over 100 crystals, our DFT code's and VASP's mean charges of an element differed by 0.01 e in the median, and by about 0.3 e at most, in perchlorates, where our DFT code's match a calculation with all the electrons."}, "notes": ["Sites are numbered by element in the order of the structure's list, and are given only where an element's atoms differ by 0.05 e or more.", "A Bader charge is not an oxidation state: in a salt it's usually smaller, and in an alloy it also counts how the atoms share the space.", "Our own script averages the atoms' charges, and gives any maximum of the density on a bond between two like atoms of a non-metal or metalloid to those atoms.", "Electrons between the atoms, as in an electride, count as an atom's unless the density has a maximum there.", "The remaining notes are on the crystal's structure and ground state.", "r²SCAN puts the magnetic metals Cr, Fe and Co too low in energy beside many of their compounds, so one that has been made can seem unstable, most of all where that element is among its competing phases.", "r²SCAN can give a metal moments that are too large, or that the real one lacks, and can choose the wrong order."], "structure": {"cell": {"a": 4.382, "b": 7.511, "c": 4.381, "beta": 109.7}, "sites": [["Cr", "2a", 0, 0, 0], ["Ni", "4g", 0, 0.3333, 0], ["Ni", "4h", 0, 0.1682, 0.5], ["Ru", "2d", 0, 0.5, 0.5]], "relaxed_in": "r²SCAN", "starting_structure": "a calculated one from the Alexandria database"}, "values": {"mean_charges_e": {"Cr": 0.87, "Ni": -0.16, "Ru": -0.23}, "charges_of_unlike_sites_e": {"Ni1": -0.19, "Ni2": -0.13}, "mean_basin_volumes_Å3": {"Cr": 9.6, "Ni": 11.0, "Ru": 14.4}}, "ground_state": {"method": "r²SCAN", "program": "our DFT code", "energy_above_hull_meV_per_atom": 57, "magnetic_order": "antiferromagnetic"}, "run_times": {"this_property": ["Our DFT code, r²SCAN single point with Bader charges (12 atoms, 720 k-points, spin-polarised): 97 s on 16 vCPUs (AMD EPYC)."]}}